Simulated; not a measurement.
{"formula": "La8RuIr5", "space_group": "I-4", "property": "Mössbauer parameters", "of": {"nucleus": "99Ru"}, "method": {"name": "r²SCAN", "program": "dft", "known_error": "In our tests its isomer shifts missed 11 measured ones by 0.06 mm/s on average, of a range of 1.9."}, "notes": ["The parameters are for atoms at rest. Velocities are for the γ ray of 89.4 keV. The coupling is eQVzz, for the excited level's tabulated quadrupole moment Q of +231 mb (Stone, IAEA, INDC(NDS)-0833, 2021).", "The isomer shift is against Ru metal, from the density at the nucleus by a straight line that is fitted to the measured shifts of 11 sites. Four of those are complex ions, which we calculated in salts of our own choice. We haven't compared this nucleus's calculated couplings with measured ones.", "Spin–orbit coupling is left out, which can move the gradients at and beside Ir. In our tests it moved some heavy elements' by next to nothing, and Bi's in Bi₂Se₃ by over half."], "structure": {"cell": {"a": 8.949, "c": 9.025}, "sites": [["La", "8g", 0.0534, 0.3032, 0.9347], ["La", "8g", 0.0596, 0.1935, 0.3208], ["Ru", "2a", 0, 0, 0], ["Ir", "2c", 0, 0.5, 0.25], ["Ir", "8g", 0.1232, 0.2476, 0.6275]], "relaxed_in": "r²SCAN", "starting_structure": "a calculated one from the Alexandria database"}, "values": {"sites": {"Ru": {"isomer_shift_mm_per_s": 0.15, "quadrupole_coupling_mm_per_s": -0.7, "Vzz_1e21_V_per_m2": -9.09, "asymmetry": 0, "Vzz_axis": "along c"}}}, "ground_state": {"method": "r²SCAN", "program": "dft", "energy_above_hull_meV_per_atom": 24, "magnetic_order": "none"}, "notes_on_the_results": {"notes": ["By Löwdin's projections, Ru's d orbitals hold 7.63 electrons, and dxy + dx²−y² − (dxz + dyz)/2 − dz² is −0.04, with z along the axis of Vzz. These counts move charge from anions to cations, so they compare only between sites with like neighbours, and to about 0.03 electron. A positive imbalance makes Vzz more positive, but uneven p orbitals, which aren't counted, often outweigh it."]}, "run_times": {"this_property": ["r²SCAN single point with electric field gradients, 2 runs (14 atoms): 18 s (256 k-points) and 28 s (500 k-points) on 16 vCPUs (AMD EPYC).", "r²SCAN single point (14 atoms, 256 k-points): 33 s on 16 vCPUs (AMD EPYC).", "Together these used 21 vCPU-minutes."]}}